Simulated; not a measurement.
{"formula": "HfZr2Rh3", "space_group": "Immm", "property": "relaxed structure and formation energy", "method": {"name": "r²SCAN", "program": "dft", "known_error": "On alloys and other crystals with few anions or none in our tests, it missed measured formation enthalpies by 0.05 eV per atom and volumes by 1.5% on average. Its competing phases and elements may have used any of our builds. Put on one zero, their energies agreed within 0.13 meV per atom in nine of ten, but about one magnetic run in fifty ended in another state."}, "notes": ["A learned potential took the relaxation's first steps, and DFT finished it. No distortion of lower symmetry was looked for, except any that an order of spins or orbitals brings, so the crystal may be unstable against one.", "The values with spin–orbit coupling rest on a further run, with no atom moved. All the others leave it out.", "The hull is built from a list of measured and predicted phases of these elements, in the same method. Most of those were relaxed by a learned potential and then loosely by DFT, which in a few left the potential's cell as it was.", "In our tests the cohesive energies of 22 transition metals missed by 0.4 eV per atom on average, and a compound carries its elements' errors in proportion.", "The states at the Fermi level are averaged over about 0.1 eV.", "A label such as Rh1 counts that element's sites, in the structure's order.", "The formation energy is relative to hcp Hf, ω-Zr (lower in r²SCAN than its usual form) and fcc Rh.", "Our list of phases has no other structure of this formula, so none was compared."], "structure": {"cell": {"a": 3.262, "b": 4.367, "c": 15.062}, "sites": [["Hf", "2a", 0, 0, 0], ["Zr", "4j", 0.5, 0, 0.3251], ["Rh", "2c", 0.5, 0.5, 0], ["Rh", "4j", 0.5, 0, 0.1433]], "relaxed_in": "r²SCAN", "before_relaxation": {"source": "a calculated one from the Alexandria database", "space_group": "Immm", "cell": {"a": 3.312, "b": 4.364, "c": 15.107}, "sites": [["Hf", "2a", 0, 0, 0], ["Zr", "4j", 0.5, 0, 0.3248], ["Rh", "2c", 0.5, 0.5, 0], ["Rh", "4j", 0.5, 0, 0.1429]]}}, "values": {"formation_energy_eV_per_atom": -0.914, "energy_above_hull_meV_per_atom": 0, "cohesive_energy_eV_per_atom": 6.59, "band_gap_eV": 0.0, "states_at_fermi_level_per_eV_per_atom": 0.4, "unenhanced_sommerfeld_coefficient_mJ_per_K2_per_mol_of_atoms": 0.93, "density_g_per_cm3": 10.37, "volume_Å3_per_atom": 17.88, "magnetic_order": "none", "formation_energy_with_spin_orbit_eV_per_atom": -0.916, "band_gap_with_spin_orbit_eV": 0.0, "states_at_fermi_level_with_spin_orbit_per_eV_per_atom": 0.4, "dimensions_of_bonding": 3, "is_polar": false, "nearest_neighbours_Å": {"Hf–Rh": 2.71, "Zr–Rh": 2.74}, "neighbours": {"Hf": "8 Rh (4 at 2.71 and 4 at 2.73 Å), 2 Hf at 3.26 Å and 4 Zr at 3.42 Å", "Zr": "7 Rh (1 at 2.74, 4 at 2.77 and 2 at 3.10 Å), 6 Zr (2 at 3.26 and 4 at 3.54 Å) and 2 Hf at 3.42 Å", "Rh1": "4 Hf at 2.73 Å, 6 Rh (4 at 3.07 and 2 at 3.26 Å) and 4 Zr at 3.10 Å", "Rh2": "2 Hf at 2.71 Å, 5 Zr (1 at 2.74 and 4 at 2.77 Å) and 2 Rh at 3.07 Å"}, "lowest_mixture_of_other_formulas": [{"formula": "HfZr5Rh6", "space_group": "C2/m", "share_of_atoms": 0.5, "formation_energy_eV_per_atom": -0.897, "structure_is_by_analogy": true}, {"formula": "HfZrRh2", "space_group": "Cmcm", "share_of_atoms": 0.5, "formation_energy_eV_per_atom": -0.929, "structure_is_from": "OQMD"}], "energy_above_that_mixture_meV_per_atom": -1}, "notes_on_the_results": {"notes": ["The relaxed crystal is itself among the listed phases, one from Alexandria.", "No lower state came from starting with parallel spins."]}, "run_times": {"relaxation_and_ground_state": ["The learned potential PET-MAD, first guess at the structure, which DFT may not use (6 atoms): 9 s on 4 vCPUs (Intel Xeon).", "r²SCAN single point, 4 runs (6 atoms): from 7 s (336 k-points, light settings) to 20 s (972 k-points) on 4 vCPUs, summing to 47 s.", "r²SCAN single point (6 atoms, 336 k-points, spin-polarised, light settings): 5 s on 16 vCPUs (AMD EPYC).", "r²SCAN relaxation (6 atoms, 400 k-points, 6 steps): 28 s on 4 vCPUs (Intel Xeon 6975P-C).", "r²SCAN single point with band energies (6 atoms, 405 k-points, bands at 340 k-points): 13 s on 4 vCPUs (AMD EPYC 9R45).", "r²SCAN single point with density of states (6 atoms, 200 k-points, 1,600-point k-mesh for the density of states): 10 s on 4 vCPUs (AMD EPYC 9R45).", "r²SCAN+SOC single point with density of states (6 atoms, 200 k-points, 1,600-point k-mesh for the density of states): 20 s on 16 vCPUs (AMD EPYC).", "Together these used 14 vCPU-minutes."]}}